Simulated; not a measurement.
{"property": "migration barrier, by several methods", "host": "CdTe", "host_structure": "zinc-blende", "defect": "interstitial Cu", "charge": 1, "unpaired_electrons": 0, "definition": "The highest point of the lowest path that was found on which the guest can travel without end in at least one direction, counted from the defect's lowest form (a form is a relaxed local minimum), at a fixed charge and spin. As for diffusion in equilibrium, the path needn't pass through that form, though a guest that starts there has to get out of it first. The guest may take a host atom's site while that atom stays beside it (within 3.3 Å for the lowest form, unless the path has a lower one, and about 4.7 Å on the way, or 0.3 Å more in the larger cell). It leaves out the energy to form the defect, and any trapping at others. That path is r²SCAN's, for travel in all three dimensions. A rough first look in r²SCAN tried the charges +2, +1 and 0, and set aside +2 and 0, for which it had no lowest form that held its carriers. This one was taken as the only one left. It needn't be the stable one at a given Fermi level.", "in_every_method": "The structures are r²SCAN's, in fixed supercells on the host's r²SCAN lattice, and the other methods' values are at those. A method shares the doubts of those that it builds on. There is no zero-point, thermal or spin–orbit term, and the two functionals have no added dispersion term. The values are for supercells with no spin polarisation, and a state with opposite moments on two parts of the defect can be lower. A charged cell has a uniform background, and no correction, which would nearly cancel in a barrier.", "check_against_measurements": "Only the two functionals were set against measurements of anything like this defect. The search can miss a lower form or path, which no later method would mend, and a measured barrier can include trapping or be along a harder direction.", "methods": [{"method": "r²SCAN", "program": "dft", "how": "Plane-wave PAW DFT, on the host's r²SCAN lattice, with the supercell fixed and all atoms free. Forms were relaxed from many starts and joined by climbing-image elastic bands, in r²SCAN at 420 eV, in 64 sites with 2×2×2 k-points. The search then went on from its low forms and hops in 128 sites with one mean-value k-point. In all it took 61 relaxations and 26 bands in r²SCAN. r²SCAN's barrier is from single points on the deciding structures, at 520 eV with 2×2×2 k-points. Those runs were made earlier, and aren't among the times below.", "known_error": "It missed 10 loosely measured barriers of interstitials, most in nitrides, by 0.43 eV on average (at worst 1.15 too low).", "barrier_eV": 0.43}, {"method": "HSE06", "program": "dft", "how": "r²SCAN's value, plus the change from r²SCAN to HSE06 in self-consistent single points, in 64 sites at 520 eV with 2×2×2 k-points.", "known_error": "With its own structures it did about as well as r²SCAN on those.", "barrier_eV": 0.44}, {"method": "RPA+ on r²SCAN's orbitals", "program": "dft", "how": "r²SCAN's value, plus the change from r²SCAN to exact exchange with random-phase correlation and a local short-range correction, evaluated once on r²SCAN's orbitals. That is for the whole cell of 64 sites at 500 eV, without the cores' correlation, at the one k-point (½, ½, 0).", "known_error": "It wasn't checked on this sort of defect, and was no nearer than r²SCAN to other guests' measured barriers. Another k-point moved its change by up to 0.24 eV in a test with a small gap, and by 0.03 or less in four others.", "barrier_eV": 0.43, "each_run_with_its_scf": ["70.7 minutes on 32 vCPUs, with 42 GiB", "69.3 minutes on 32 vCPUs, with 43 GiB"]}, {"method": "RPA+ on HSE06's orbitals", "program": "dft", "how": "HSE06's value, plus the change from HSE06 to exact exchange with random-phase correlation and a local short-range correction, evaluated once on HSE06's orbitals. That is for the whole cell of 64 sites at 500 eV, without the cores' correlation, at the one k-point (½, ½, 0).", "known_error": "It wasn't checked on this sort of defect, and was no nearer than r²SCAN to other guests' measured barriers. Other k-points moved its change by up to 0.05 eV in five hops in Si and Ge.", "barrier_eV": 0.44, "each_run_with_its_scf": ["90.4 minutes on 60 vCPUs, with 52 GiB", "54.3 minutes on 60 vCPUs, with 51 GiB"]}, {"method": "CCSD(T) embedded in RPA+", "program": "dft", "how": "The value in RPA+ on HSE06's orbitals, plus the change when coupled cluster with singles, doubles and perturbative triples replaces it for a region around the defect, in the same cell and at the same k-point. It keeps about 8 to 11 virtual natural orbitals for each occupied one, with an MP2 correction for more. The rest of the crystal stays in RPA+.", "known_error": "It wasn't checked on this sort of defect, and was no nearer than r²SCAN to other guests' measured barriers. A larger region or more virtual orbitals moved it by up to 0.03 eV in five simple closed-shell hops.", "why_null": "It wasn't run, since a region of whole shells, with all the nearest neighbours of the atoms that change, would have over about 48 occupied orbitals, the limit that was set for these machines' memory.", "barrier_eV": null}], "structures": {"about": "r²SCAN's places in the smaller cell, in Å, of the atoms near the change, at the minimum and then at the saddle, where like atoms are paired by nearness. The saddle needn't lie beside the minimum, so the arrows needn't show a single hop, and an atom's periodic image may be nearer to the guest than the place that is shown.", "unit_cell_ang": [[6.557, 0.0, 0.0], [0.0, 6.557, 0.0], [0.0, 0.0, 6.557]], "supercell_ang": [[0.0, 0.0, 13.115], [13.115, 0.0, 0.0], [0.0, 13.115, 0.0]], "atoms": ["Cu 0.00 0.00 0.00 → -0.35 -0.33 -1.33", "Cd 0.64 0.64 -2.76 → 0.99 0.97 -3.04", "Te -0.98 2.26 -0.97 → -0.94 2.20 -1.06", "Te 2.26 -0.98 -0.97 → 2.19 -0.95 -1.05", "Te -0.98 -0.98 2.26 → -1.01 -1.01 2.29", "Cd -2.77 0.64 0.65 → -2.65 0.59 0.64", "Cd 0.64 -2.77 0.64 → 0.59 -2.67 0.65", "Te -1.02 -1.02 -4.30 → -0.94 -0.94 -4.12"]}, "run_times": ["r²SCAN single point, in the DFT code, 2 runs (65 atoms): 77 to 78 s each on 16 vCPUs (AMD EPYC).", "HSE06 single point, in the DFT code, 2 runs (65 atoms): 471 to 482 s each on 16 vCPUs (AMD EPYC).", "RPA+ single point on r²SCAN's orbitals, in the DFT code, 2 runs (65 atoms): 4,162 to 4,242 s each on 32 vCPUs (AMD EPYC).", "RPA+ single point on HSE06's orbitals, in the DFT code, 2 runs (65 atoms): 3,258 to 5,426 s each on 60 vCPUs (AMD EPYC, Intel Xeon)."]}